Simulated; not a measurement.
{"formula": "TiRh2Zn", "space_group": "P4/mmm", "property": "orbital make-up of the electronic states", "method": {"name": "r²SCAN, with Löwdin's projections of the states", "program": "our DFT code", "known_error": "In our tests on 61 crystals, our DFT code and VASP agreed within 0.05 eV on a centre and 1 point on a share nine times in ten, but another choice of orbitals often changes a share by 10 to 60% of itself, and typically moves a centre by 0.1 eV, or by 0.3 for an early metal's d and 0.7 for a metal's p."}, "notes": ["Our DFT code projects the states on free atoms' orbitals, made orthogonal by Löwdin's method, and our own script averages over energy, so counts and shares are approximate.", "A shell's centre is the mean energy of the middle 80% of its filled states, over all its element's atoms, and its marks are the means around their 10% and 90% points. Its count includes its share of the bonds, so a formally empty shell has one too.", "In our tests against measurement (in arXiv:1505.05245 and arXiv:2007.11150), r²SCAN put the d states of Zn and Cd 1.6 to 3.2 eV too high.", "Energies are from the Fermi level, and states are counted down to −12 eV, or −17 for Ti 3d and Zn 3d. A shell may have gaps between its marks, so its centre is a mean and needn't be a level. Weight in a distant band can pull a mark far out, and the centre too.", "Densities of states are of both spins, and are converged to about 5%, except beside narrow peaks and in dips. Those at the Fermi level are averaged over about 0.1 eV, so beside a steep edge they take in its tail.", "The rest of the states lies in shells that aren't named, such as most elements' outer s, or in no orbital, as between the atoms. Most metals' empty p shells aren't projected on, so their neighbours' counts and shares take in part of that weight."], "values": {"filled_shells": {"Ti 3d": {"electrons_per_atom": 2.7, "centre_eV": -3.06, "lower_mark_eV": -4.8, "upper_mark_eV": -0.9}, "Rh 4d": {"electrons_per_atom": 8.5, "centre_eV": -3.12, "lower_mark_eV": -5.0, "upper_mark_eV": -1.6}, "Zn 3d": {"electrons_per_atom": 10.0, "centre_eV": -7.39, "lower_mark_eV": -7.6, "upper_mark_eV": -6.5}}, "states_at_the_fermi_level_per_eV_per_atom": 0.25, "mean_states_per_eV_per_atom_in_ranges_from_the_fermi_level": {"−1.5 to 0 eV": 0.39, "−0.3 to 0 eV": 0.21, "0 to 0.3 eV": 0.35, "0 to 1.5 eV": 0.96}, "shares_at_the_fermi_level_percent": {"Rh 4d": 56, "Ti 3d": 28, "the rest": 16}, "states_at_the_fermi_level_per_eV_per_atom_of_its_element": {"Ti 3d": 0.28, "Rh 4d": 0.28, "Zn 3d": 0.002}}, "structure": {"cell": {"a": 3.073, "c": 5.907}, "sites": [["Ti", "1a", 0, 0, 0], ["Rh", "2h", 0.5, 0.5, 0.248], ["Zn", "1b", 0, 0, 0.5]], "relaxed_in": "r²SCAN", "starting_structure": "a calculated one from the Open Quantum Materials Database"}, "ground_state": {"method": "r²SCAN", "program": "our DFT code", "energy_above_hull_meV_per_atom": 41, "magnetic_order": "none"}, "notes_on_the_results": {"notes": ["Within 1.5 eV of the Fermi level the density of states, per eV and atom and averaged over about 0.1 eV, is highest (1.50) at +0.80 eV. Within 1.5 eV of the Fermi level it is lowest (0.17) at −0.05 eV.", "The remaining notes are on the crystal's structure and ground state.", "The crystal lies 41 meV per atom above another structure of this formula, one from the Materials Project in space group Fm-3m."]}, "run_times": {"this_property": ["Our DFT code, r²SCAN single point with density of states (4 atoms, 864 k-points, 4,851-point k-mesh for the density of states): 23 s on 4 vCPUs (Intel Xeon)."]}}